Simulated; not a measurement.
{"formula": "InAs", "space_group": "F-43m", "property": "band gap", "method": {"name": "HSE06, without phonons or spin–orbit coupling, but for the values that name the coupling", "program": "dft"}, "notes": ["The change that spin–orbit coupling makes to the gap is from HSE06 made self-consistent with it.", "In our tests on 16 gaps under 4 eV, HSE06 with the coupling was 0.2 eV narrower than measured on average, and it can be 1 eV narrower in an ionic crystal."], "values": {"band_gap_eV": 0.43, "gap_type": "direct", "valence_top_at": "Γ", "conduction_bottom_at": "Γ", "least_direct_gap_eV": 0.43, "band_gap_with_spin_orbit_eV": 0.3, "least_direct_gap_with_spin_orbit_eV": 0.3}, "measured": ["The measured band gap is 0.417 eV, at 2 K, by photoluminescence, on a single crystal, taken here to be of the form with space group F-43m (Carré et al., arXiv:2010.15449, 2020).", "A measured gap includes the effects of vibrations and of spin–orbit coupling, which usually narrow it, and an optical one is lower again by the exciton's binding. Where the gap is indirect, a value that isn't said to be direct or indirect may be the lowest direct gap.", "Measured: band gap 0.36 eV.", "Measured: band gap 0.35 eV (298 K).", "Measured: band gap 0.36 eV (zinc blende).", "Measured: band gap 0.35 eV (bulk).", "Measured: band gap 0.36 eV (sphalerite, at Γ).", "Measured: band gap 0.35 eV (zincblende, 298 K, direct)."], "structure": {"cell": {"a": 6.083}, "sites": [["In", "4a", 0, 0, 0], ["As", "4c", 0.25, 0.25, 0.25]], "relaxed_in": "r²SCAN+rVV10", "starting_structure": "a measured one from the Crystallography Open Database"}, "ground_state": {"method": "r²SCAN+rVV10", "program": "dft", "energy_above_hull_meV_per_atom": 0, "band_gap_eV": 0.13, "magnetic_order": "none"}, "notes_on_the_results": {"on_the_method": {"known_error": "In our tests on 27 semiconductors to which it gave under 1 eV, HSE06 missed the measured gap by 0.2 eV on average."}}, "run_times": {"this_property": ["HSE06 single point with band energies, 2 runs (2 atoms, 7×7×7 k-mesh): 31 s (bands at 1 k-point) and 31 s (bands at 2 k-points) on 16 vCPUs (Intel Xeon).", "r²SCAN+SOC single point with band energies (2 atoms, 6×6×6 k-mesh, with a search for the band edges): 20 s on 4 vCPUs (Intel Xeon).", "HSE06+SOC single point (2 atoms, 7×7×7 k-mesh): 57 s on 16 vCPUs (Intel Xeon).", "HSE06+SOC single point with band energies, 3 runs (2 atoms, 7×7×7 k-mesh, bands at 2 k-points): 2.1 to 2.9 min each on 16 vCPUs (Intel Xeon), summing to 7.1 min.", "r²SCAN single point, 2 runs (2 atoms): 3 s (6×6×6 k-mesh) and 4 s (9×9×9 k-mesh) on 4 vCPUs (Intel Xeon).", "r²SCAN single point with band energies, 3 runs (2 atoms, 7×7×7 k-mesh): from 3 s (bands at 2 k-points) to 7 s (bands at 83 k-points) on 4 vCPUs (Intel Xeon), summing to 14 s.", "Together these used 2.5 vCPU-hours."]}}